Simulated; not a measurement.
{"formula": "ScCoGa", "space_group": "P6_3/mmc", "property": "altermagnetism and spin splitting", "method": {"name": "r²SCAN", "program": "dft", "known_error": "Its classing of a given order agreed with a second analysis for all 137 antiferromagnets in our tests, so it is as sure as the calculated order and structure."}, "notes": ["The remaining notes are on the crystal's structure and ground state.", "r²SCAN puts the magnetic metals Cr, Fe and Co too low in energy beside many of their compounds, so one that has been made can seem unstable, most of all where that element is among its competing phases.", "r²SCAN can give a metal moments that are too large, or that the real one lacks, and can choose the wrong order."], "caution": "The crystal's structure or ground state is in some doubt; see the notes after the results.", "structure": {"cell": {"a": 4.24, "c": 6.065}, "sites": [["Sc", "2a", 0, 0, 0], ["Co", "2c", "1/3", "2/3", 0.25], ["Ga", "2d", "1/3", "2/3", 0.75]], "relaxed_in": "r²SCAN", "starting_structure": "a calculated one from the Alexandria database"}, "values": {"is_altermagnet": false, "largest_spin_moment_within_a_sphere_μB": 1.37}, "ground_state": {"method": "r²SCAN", "program": "dft", "energy_above_hull_meV_per_atom": 100, "magnetic_order": "antiferromagnetic"}, "notes_on_the_results": {"notes": ["In the calculated order, spins are opposed in 2/3 of the Co–Co pairs at 3.90 Å and in 2/3 at 4.24 Å. The real crystal's pattern can be another.", "It isn't an altermagnet, since a translation takes one spin's atoms to the other's, which makes the two spins' bands the same at every k-point. None of the orders that were searched is one.", "The remaining notes are on the crystal's structure and ground state.", "Another structure of this formula, one built by analogy with a form of YCoGa, in space group Pnma, lies 63 meV per atom below the crystal.", "In its magnetic order, a distortion strains the crystal by up to 0.5% and shifts atoms by up to 0.01 Å, which is averaged out in the structure that is given."]}}